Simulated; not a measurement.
{"formula": "Zn2SnF6", "space_group": "P-31m", "property": "Seebeck coefficient against doping and temperature", "of": {"carriers": "holes"}, "method": {"name": "Boltzmann equation at a constant relaxation time, on HSE06's bands with spin–orbit coupling, as our own script fitted them to its levels and r²SCAN's", "program": "The DFT code and BoltzTraP2 26.3.1", "known_error": "In our only tests with gaps over 1 eV in r²SCAN, on three oxides and TiCoSb, whose gaps reach 2.2 eV, it fell short of all 14 measured coefficients, typically by a third."}, "notes": ["BoltzTraP2 interpolated the bands from 98 k-points that symmetry leaves distinct, and misses further points near the edges by about 1 meV.", "Each mass is that of one parabolic band with as many holes and the same conductivity or Seebeck coefficient.", "The values without an axis are for grains of all orientations side by side.", "While one sign of carrier conducts, the coefficient depends on how the relaxation time changes with energy, and not on its length. The second set of values has scattering in proportion to the density of states, which in doped crystals missed measurements by more, nearly always falling short, and sometimes had the wrong sign.", "Doping only moves the Fermi level in the static crystal's bands, which is crude at 10²¹ per cm³. Phonon drag and polarons are left out, and whether the crystal can be so doped or so heated isn't calculated.", "The remaining notes are on the crystal's structure and ground state.", "The gap of a halide in r²SCAN is typically 25 to 35% too narrow, by our tests."], "caution": "Some of these results are doubtful; see the notes after them.", "values": {"net_doping_per_cm3": [1e+18, 1e+19, 1e+20, 1e+21], "seebeck_coefficient_microvolt_per_K": {"300 K": [564, 367, 181, 58], "600 K": [662, 464, 271, 113], "900 K": [723, 525, 330, 154]}, "seebeck_coefficient_with_scattering_by_density_of_states_microvolt_per_K": {"300 K": [507, 311, 132, 17], "600 K": [597, 399, 207, 47], "900 K": [652, 454, 258, 85]}, "seebeck_coefficient_by_axis_microvolt_per_K": {"a": {"300 K": [564, 367, 182, 58], "600 K": [663, 465, 272, 112], "900 K": [723, 525, 330, 153]}, "c": {"300 K": [563, 366, 180, 56], "600 K": [661, 463, 270, 113], "900 K": [724, 526, 330, 156]}}, "conductivity_over_relaxation_time_1e18_per_ohm_m_s": {"300 K": [0.025, 0.25, 2.4, 20], "600 K": [0.022, 0.22, 2.2, 18], "900 K": [0.019, 0.19, 1.9, 16]}, "conductivity_over_relaxation_time_by_axis_1e18_per_ohm_m_s": {"a": {"300 K": [0.023, 0.23, 2.3, 19], "600 K": [0.021, 0.21, 2.0, 17], "900 K": [0.018, 0.18, 1.8, 15]}, "c": {"300 K": [0.028, 0.28, 2.7, 22], "600 K": [0.024, 0.24, 2.4, 20], "900 K": [0.021, 0.21, 2.1, 18]}}, "fermi_level_below_the_valence_band_top_eV": {"300 K": [-0.1, -0.04, 0.03, 0.18], "600 K": [-0.27, -0.15, -0.02, 0.16], "900 K": [-0.46, -0.28, -0.1, 0.12]}, "conductivity_mass_in_electron_masses": {"300 K": [1.1, 1.1, 1.2, 1.4], "600 K": [1.3, 1.3, 1.3, 1.6], "900 K": [1.5, 1.5, 1.5, 1.8]}, "seebeck_mass_in_electron_masses": {"300 K": [1.7, 1.7, 1.8, 2.0], "600 K": [1.8, 1.9, 1.9, 2.1], "900 K": [2.0, 2.0, 2.0, 2.1]}, "highest_power_factor_over_relaxation_time_1e10_W_per_m_K2_s": {"300 K": 8.4, "600 K": 23, "900 K": 38}, "doping_at_that_power_factor_per_cm3": {"300 K": 2e+20, "600 K": 7e+20, "900 K": 1e+21}, "seebeck_coefficient_at_that_power_factor_microvolt_per_K": {"300 K": 131, "600 K": 131, "900 K": 154}, "gap_of_these_bands_eV": 4.45}, "structure": {"cell": {"a": 5.332, "c": 5.109}, "sites": [["Zn", "2c", "1/3", "2/3", 0], ["Sn", "1b", 0, 0, 0.5], ["F", "6k", 0.3628, 0, 0.2165]], "relaxed_in": "r²SCAN", "starting_structure": "a calculated one from the Alexandria database"}, "ground_state": {"method": "r²SCAN", "program": "dft", "energy_above_hull_meV_per_atom": 48, "magnetic_order": "none"}, "notes_on_the_results": {"notes": ["The bands are r²SCAN's, corrected by a fit to HSE06's own levels at 43 k-points. Near the edges the fit misses a point that is left out of it by about 1 meV, on average.", "The bands have a gap of 4.45 eV, against a gap of 3.51 eV in r²SCAN with spin–orbit coupling.", "Within 0.3 eV of their top, the valence bands have maxima at a point near k = (0.67, −0.33, 0.21) (2 valleys). Here k is in the reciprocal axes of the conventional cell. Valleys with a barrier of under 15 meV between them count as one.", "The highest power factor is sought among the dopings of 10¹⁷ to 10²¹ per cm³ that give the coefficient the carriers' own sign, and leave the Fermi level within 0.5 eV of the gap. At 900 K it is still rising at one of those limits."]}, "run_times": {"this_property": ["r²SCAN+SOC single point with band energies, 2 runs (9 atoms, 81 k-points): 13 s (bands at 86 k-points) and 15 s (bands at 52 k-points) on 16 vCPUs (Intel Xeon).", "r²SCAN+SOC single point with band energies (9 atoms, 81 k-points, bands at 13 k-points): 17 s on 4 vCPUs (Intel Xeon).", "Gaussian-process model of a hybrid's correction to the bands, 3 runs: 1 s each on 4 vCPUs (AMD EPYC), summing to 3 s.", "HSE06+SOC single point with band energies, 2 runs (9 atoms, 4×4×4 k-mesh, light settings): 93 s (bands at 12 k-points) and 3.0 min (bands at 18 k-points) on 16 vCPUs (Intel Xeon).", "BoltzTraP2, band interpolation and Boltzmann transport (9 atoms, 3 bands, 98 irreducible k-points): 2 s on 4 vCPUs (AMD EPYC).", "BoltzTraP2, band interpolation and search for valleys (9 atoms, 3 bands, 98 irreducible k-points): 1 s on 4 vCPUs (AMD EPYC).", "Together these used 82 vCPU-minutes."]}}